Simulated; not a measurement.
{"material": "amorphous SiO₂/largely crystalline HfO₂ with an oxide layer of 50% Pa and 50% Ta, at 3.6×10¹⁴ cations/cm²", "family": "thinner and thicker dipole layers between amorphous silica and largely crystalline hafnia", "design": {"dopant": "Ta", "codopant": "Pa", "share": 50, "cations": 4}, "added_cations_1e14_per_cm2": {"Pa": 1.81, "Ta": 1.81}, "method": "Learned potentials made this structure. NEP89 quenched the two films, and PET-MAD relaxed them, and then, with every mass set to 25 u, melted the middle of the stack at 5000 K, held it at 3200 K for 4.5 ps, cooled it to 1400 K in 9 ps and then to 100 K, and relaxed it. r²SCAN at 500 eV (PAW, Γ point, dipole correction) then relaxed it for up to 12 steps, towards 0.12 eV/Å. Atoms tagged 0 stayed where the potentials put them, and those tagged 2 moved as one body. The undoped stacks' and crystalline oxides' values were calculated beforehand in the DFT code, with the same PAW files. A threshold shift is the vacuum step of a blank, which is the same stack with a layer of HfO₂, less this stack's. The blank's layer has as many cations as this one. What HSE06 adds to the blank is taken from a blank with eight. No cell was tested for whether bonds still join the silica to the hafnia.", "check_against_measurements": "At this dose the method failed its check. With La, Al and Y, mean shifts from the blank were 0.165 V off, where predicting no shift gives 0.166, though the three came out in the measured order. From the stack with no layer, which wasn't the check's zero, they were 0.05 V off. The measured values were interpolated or scaled from other doses, and the other elements and quantities are unchecked at this one. No measured shift was compared for Pa. Measured with Ta alone, in other stacks: about +0.1 V from a cap of unknown dose (Sato et al., VLSI Symposium 2008).", "limits": "There is no silicon channel, gate metal or fixed charge, and the layer was put at the interface by hand. The potentials have no explicit long-range electrostatics. PET-MAD's energies favour large dipoles more than r²SCAN's do, so it probably exaggerates differences between layers. The slab's free faces can set its gap. The melt's height is fixed by an assumed volume for each oxide, which the added thickness mostly repeats.", "note": "This is one small glass. Its step scatters from glass to glass by 0.6 to 1.2 V, depending on the layer, so only the mean of many is a prediction. A state's shares are as the DFT code divides it among the atoms, and another division would give other shares.", "zero_of_the_shifts": "The blank only adds HfO₂ to HfO₂, which should shift nothing, yet its vacuum step lies 0.21 ± 0.05 V from that of the stack with no layer, for an unknown cause. So the zero of these shifts is unsure by about that much, and those from the blank were mostly more negative than the measured ones.", "threshold_shift_of_all_cells_V": {"mean": -0.216, "standard_error": 0.064, "cells": 125, "mean_from_the_stack_with_no_layer": -0.003}, "r2SCAN": {"vacuum_step_hafnia_less_silica_eV": -0.255, "slab_gap_eV": 3.615, "highest_filled_state_shares": {"O": 0.94, "Si": 0.01, "Hf": 0.04, "Ta": 0.0, "Pa": 0.02}, "lowest_empty_state_shares": {"O": 0.12, "Si": 0.0, "Hf": 0.03, "Ta": 0.01, "Pa": 0.84}, "threshold_shift_V": -1.017, "largest_force_left_eV_per_angstrom": 0.112, "dopants": {"Pa": {"effective_coordination_number": 5.26, "oxygen_bond_angstrom": 2.167, "share_of_its_oxygens_on_Si": 0.17, "share_of_its_oxygens_on_Hf": 0.75}, "Ta": {"effective_coordination_number": 5.3, "oxygen_bond_angstrom": 1.95, "share_of_its_oxygens_on_Si": 0.09, "share_of_its_oxygens_on_Hf": 0.82}}, "Si_O_Si_bridges": 42, "oxygens_on_one_Si": 11, "O_O_bonds": 0}, "structure_from_the_learned_potentials": {"cell_angstrom": [10.5, 10.5, 28.0], "elements": "O Si O O O Si Si Si Si O O Si O O O O Si O O O O O O Si O Si O O O O O Si O O O O Si O O Si O O Si O Si Si O O O Si Si Si Si O Si Si O Si O O O Si Si O O O O O O O O O O Hf O O O Hf Hf Hf O O O Hf O O O O Hf Hf Hf Hf O Hf Hf O O O O O Hf Hf O O O Hf Hf Hf O O O O O O O Hf O O O O O O O Hf O O Hf Hf Hf O O Hf O O O O Hf O O O O O O Hf Ta Pa O O O O O O O Ta O Pa O O", "tags": "10011101111111000001100011010111011110101011100001010001110100000111000122221112212121111111212211222121222122221112111221121212211122112211221211111111111111", "positions_angstrom": [[4.566, 8.493, 11.312], [4.524, 10.298, 5.732], [1.972, 4.996, 6.278], [3.6, 0.14, 9.75], [0.736, 7.622, 13.226], [1.857, 7.815, 17.406], [3.104, 3.962, 6.848], [9.16, 5.786, 11.499], [5.96, 9.121, 10.692], [0.782, 8.47, 10.28], [8.237, 6.366, 12.748], [0.835, 9.731, 11.313], [7.219, 4.001, 17.404], [7.378, 2.337, 9.797], [4.598, 0.019, 7.37], [3.506, 0.895, 5.069], [0.924, 6.164, 6.743], [7.426, 4.479, 6.125], [9.435, 8.549, 8.442], [8.543, 1.569, 12.079], [6.453, 0.131, 11.042], [1.912, 10.171, 6.673], [0.801, 6.593, 8.312], [9.848, 1.529, 6.076], [10.105, 9.963, 12.266], [6.893, 7.363, 12.711], [3.828, 8.836, 5.508], [3.43, 1.746, 11.812], [4.62, 3.964, 6.181], [2.334, 9.781, 12.02], [4.722, 6.064, 10.041], [10.386, 7.561, 9.296], [3.237, 8.404, 8.026], [5.113, 6.522, 18.866], [2.744, 6.572, 11.701], [2.059, 5.474, 13.91], [2.726, 0.547, 11.045], [7.57, 10.186, 7.325], [4.487, 6.778, 15.627], [2.565, 8.672, 6.552], [6.37, 4.615, 14.597], [9.697, 3.078, 6.483], [4.538, 2.92, 11.942], [7.096, 8.118, 11.266], [4.306, 6.884, 11.449], [2.15, 1.126, 5.952], [9.974, 0.565, 7.389], [9.91, 5.659, 6.359], [6.497, 2.114, 6.712], [4.597, 4.633, 9.323], [7.138, 0.727, 6.142], [7.799, 1.034, 10.769], [8.919, 4.444, 6.831], [8.658, 4.427, 8.449], [4.135, 9.626, 8.655], [7.699, 3.861, 9.582], [5.584, 9.018, 9.127], [1.438, 6.276, 12.686], [6.092, 4.233, 8.327], [1.174, 0.677, 10.506], [2.488, 2.455, 6.847], [8.942, 10.105, 8.207], [6.124, 3.7, 6.784], [1.508, 7.546, 6.069], [8.492, 1.073, 5.297], [8.108, 4.6, 10.935], [8.708, 0.179, 9.708], [9.357, 6.696, 10.188], [3.309, 4.565, 8.313], [6.03, 0.002, 5.196], [0.724, 1.404, 5.219], [4.731, 3.458, 10.383], [3.521, 2.638, 21.113], [5.271, 3.755, 21.395], [0.024, 5.165, 20.913], [5.265, 5.126, 22.864], [1.689, 9.574, 19.316], [8.834, 2.454, 17.801], [7.035, 10.415, 18.633], [7.024, 1.172, 22.504], [7.022, 10.416, 20.922], [8.49, 3.156, 15.088], [1.77, 10.376, 22.876], [7.105, 5.504, 18.752], [7.019, 7.889, 21.105], [8.648, 1.108, 19.225], [2.658, 1.206, 17.362], [8.59, 9.048, 19.352], [0.115, 7.688, 15.124], [3.549, 5.181, 18.854], [0.101, 5.072, 18.759], [10.2, 10.064, 18.674], [3.51, 5.166, 20.913], [5.443, 2.754, 17.529], [8.775, 3.754, 21.398], [8.768, 5.129, 22.865], [3.287, 8.64, 17.52], [5.29, 3.959, 19.288], [8.777, 10.376, 22.874], [5.272, 10.377, 22.878], [5.269, 9.007, 21.405], [5.204, 7.723, 17.223], [3.518, 10.414, 20.921], [8.92, 3.845, 19.304], [0.024, 2.639, 21.115], [3.515, 6.417, 22.498], [1.772, 3.756, 21.401], [9.598, 0.747, 13.677], [0.023, 10.417, 20.917], [0.018, 7.891, 21.108], [5.275, 2.319, 22.924], [1.764, 7.569, 22.928], [0.559, 1.523, 14.847], [5.283, 9.206, 19.168], [5.096, 1.172, 18.7], [3.523, 1.17, 22.504], [6.776, 6.478, 16.994], [7.097, 1.549, 17.255], [4.113, 4.399, 17.121], [1.774, 2.319, 22.932], [5.269, 7.567, 22.926], [8.605, 10.0, 17.132], [1.83, 6.524, 18.463], [7.016, 6.42, 22.494], [5.168, 2.459, 15.543], [7.014, 5.165, 20.909], [3.516, 10.357, 18.75], [8.77, 9.007, 21.401], [0.024, 1.168, 22.505], [6.252, 9.362, 16.703], [2.447, 3.389, 15.495], [6.709, 2.464, 14.367], [7.026, 2.64, 21.111], [8.765, 7.569, 22.925], [5.938, 2.425, 12.54], [0.458, 8.65, 17.268], [1.767, 9.007, 21.401], [3.517, 7.89, 21.114], [10.062, 5.704, 15.108], [1.847, 7.141, 15.947], [1.768, 5.127, 22.875], [8.773, 2.32, 22.931], [8.995, 6.164, 18.364], [0.018, 6.421, 22.498], [1.341, 2.229, 16.404], [8.146, 5.311, 15.488], [1.871, 4.032, 19.291], [0.166, 5.417, 11.987], [5.466, 6.507, 12.57], [7.685, 0.571, 14.5], [6.908, 8.349, 13.96], [8.629, 7.593, 15.73], [9.719, 9.559, 14.765], [7.854, 9.337, 15.527], [0.087, 3.709, 17.199], [3.869, 4.914, 14.866], [0.008, 1.242, 17.559], [3.996, 4.097, 12.856]]}, "structure_after_r2SCAN": {"cell_angstrom": [10.5, 10.5, 28.0], "elements": "O Si O O O Si Si Si Si O O Si O O O O Si O O O O O O Si O Si O O O O O Si O O O O Si O O Si O O Si O Si Si O O O Si Si Si Si O Si Si O Si O O O Si Si O O O O O O O O O O Hf O O O Hf Hf Hf O O O Hf O O O O Hf Hf Hf Hf O Hf Hf O O O O O Hf Hf O O O Hf Hf Hf O O O O O O O Hf O O O O O O O Hf O O Hf Hf Hf O O Hf O O O O Hf O O O O O O Hf Ta Pa O O O O O O O Ta O Pa O O", "tags": "10011101111111000001100011010111011110101011100001010001110100000111000122221112212121111111212211222121222122221112111221121212211122112211221211111111111111", "positions_angstrom": [[4.482, 8.389, 11.33], [4.524, 10.298, 5.732], [1.972, 4.996, 6.278], [3.548, 0.113, 9.741], [0.623, 7.286, 13.265], [1.298, 7.11, 17.362], [3.104, 3.962, 6.848], [9.051, 5.715, 11.356], [5.874, 9.021, 10.693], [0.743, 8.308, 10.341], [8.21, 6.32, 12.62], [0.74, 9.621, 11.303], [6.517, 3.245, 17.363], [7.341, 2.283, 9.772], [4.598, 0.019, 7.37], [3.506, 0.895, 5.069], [0.924, 6.164, 6.743], [7.426, 4.479, 6.125], [9.435, 8.549, 8.442], [8.378, 1.361, 12.146], [6.367, 0.036, 10.96], [1.912, 10.171, 6.673], [0.801, 6.593, 8.312], [9.848, 1.529, 6.076], [10.0, 9.757, 12.257], [6.776, 7.121, 12.576], [3.828, 8.836, 5.508], [3.14, 1.844, 11.612], [4.62, 3.964, 6.181], [2.233, 9.797, 12.006], [4.612, 6.093, 9.925], [10.332, 7.509, 9.284], [3.237, 8.404, 8.026], [4.498, 5.78, 18.837], [2.673, 6.402, 11.705], [1.764, 4.953, 13.665], [2.56, 0.519, 10.956], [7.57, 10.186, 7.325], [3.977, 6.142, 15.62], [2.565, 8.672, 6.552], [6.37, 4.053, 14.538], [9.697, 3.078, 6.483], [4.423, 2.802, 11.905], [7.015, 8.025, 11.227], [4.212, 6.774, 11.4], [2.15, 1.126, 5.952], [9.974, 0.565, 7.389], [9.91, 5.659, 6.359], [6.497, 2.114, 6.712], [4.572, 4.622, 9.33], [7.138, 0.727, 6.142], [7.704, 0.957, 10.75], [8.919, 4.444, 6.831], [8.658, 4.427, 8.449], [4.135, 9.626, 8.655], [7.617, 3.813, 9.502], [5.529, 8.942, 9.121], [1.302, 6.008, 12.568], [6.092, 4.233, 8.327], [1.022, 0.501, 10.376], [2.488, 2.455, 6.847], [8.942, 10.105, 8.207], [6.124, 3.7, 6.784], [1.508, 7.546, 6.069], [8.492, 1.073, 5.297], [7.95, 4.566, 10.86], [8.674, 0.15, 9.706], [9.214, 6.644, 10.051], [3.309, 4.565, 8.313], [6.03, 0.002, 5.196], [0.724, 1.404, 5.219], [4.749, 3.473, 10.408], [2.919, 1.838, 21.038], [4.669, 2.954, 21.319], [-0.578, 4.365, 20.837], [4.662, 4.325, 22.788], [1.123, 8.839, 19.231], [8.219, 1.708, 17.623], [6.468, 9.721, 18.579], [6.422, 0.372, 22.428], [6.419, 9.615, 20.846], [8.107, 2.311, 15.442], [1.168, 9.575, 22.8], [6.348, 4.668, 18.715], [6.416, 7.089, 21.029], [8.041, 0.407, 19.139], [2.376, 0.73, 17.348], [8.027, 8.313, 19.232], [-0.346, 7.089, 15.012], [2.901, 4.51, 18.808], [-0.502, 4.294, 18.725], [9.636, 9.387, 18.611], [2.907, 4.365, 20.837], [4.734, 1.967, 17.47], [8.172, 2.953, 21.322], [8.165, 4.328, 22.789], [2.727, 7.948, 17.441], [4.689, 3.214, 19.216], [8.174, 9.576, 22.798], [4.669, 9.576, 22.802], [4.666, 8.206, 21.329], [4.703, 7.066, 17.222], [2.916, 9.614, 20.845], [8.319, 3.105, 19.215], [-0.579, 1.838, 21.04], [2.912, 5.616, 22.422], [1.169, 2.956, 21.325], [9.206, 0.284, 13.733], [-0.58, 9.616, 20.841], [-0.585, 7.09, 21.032], [4.673, 1.518, 22.848], [1.161, 6.769, 22.852], [0.204, 0.83, 14.967], [4.688, 8.436, 19.082], [4.579, 0.411, 18.766], [2.92, 0.369, 22.428], [6.238, 5.812, 17.055], [6.402, 0.822, 17.163], [3.516, 3.732, 17.112], [1.172, 1.518, 22.856], [4.667, 6.766, 22.85], [8.196, 9.563, 17.023], [1.242, 5.853, 18.472], [6.414, 5.619, 22.418], [4.629, 2.057, 15.403], [6.412, 4.364, 20.833], [2.971, 9.632, 18.716], [8.167, 8.206, 21.325], [-0.579, 0.367, 22.429], [5.846, 8.642, 16.692], [1.727, 2.97, 15.522], [6.327, 1.996, 14.42], [6.423, 1.839, 21.035], [8.162, 6.768, 22.849], [5.69, 2.043, 12.509], [-0.06, 7.998, 17.142], [1.165, 8.206, 21.326], [2.914, 7.089, 21.038], [9.583, 5.168, 14.803], [1.285, 6.33, 15.949], [1.166, 4.326, 22.799], [8.17, 1.519, 22.855], [8.458, 5.264, 17.944], [-0.585, 5.62, 22.422], [0.866, 1.637, 16.495], [7.878, 4.706, 15.782], [1.28, 3.262, 19.181], [0.074, 5.281, 11.701], [5.424, 6.219, 12.344], [7.241, 0.037, 14.41], [6.514, 7.995, 13.873], [8.133, 7.019, 15.682], [9.236, 8.963, 14.61], [7.414, 8.8, 15.447], [-0.497, 3.075, 17.119], [3.291, 4.305, 14.93], [-0.378, 0.675, 17.712], [3.984, 3.922, 12.935]]}, "run_times": ["melt and quench of 2 cells with the learned potential PET-MAD, 64 runs (158 atoms): 1,996 to 6,061 s each on 4 vCPUs (AMD EPYC, Intel Xeon).", "r²SCAN relaxation, 128 runs (158 atoms): 222 to 3,724 s each on 16 vCPUs (AMD EPYC, Intel Xeon).", "HSE06 single point, 4 runs (158 atoms): 370 to 707 s each on 16 vCPUs (AMD EPYC, Intel Xeon)."]}